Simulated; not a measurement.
{"formula": "EuTl3", "space_group": "Pm-3m", "property": "Bader charges", "method": {"name": "r²SCAN, with Bader's analysis of the density", "program": "our DFT code", "known_error": "In our tests on over 100 crystals, our DFT code's and VASP's mean charges of an element differed by 0.01 e in the median, and by about 0.3 e at most, in perchlorates, where our DFT code's match a calculation with all the electrons."}, "notes": ["A Bader charge is not an oxidation state: in a salt it's usually smaller, and in an alloy it also counts how the atoms share the space.", "Our own script averages the atoms' charges, and gives any maximum of the density on a bond between two like atoms of a non-metal or metalloid to those atoms.", "Electrons between the atoms, as in an electride, count as an atom's unless the density has a maximum there.", "The values leave out spin–orbit coupling.", "The remaining notes are on the crystal's structure and ground state.", "r²SCAN puts Eu's filled 4f levels too high, which narrows the gap of a compound of divalent Eu or closes it, and its volume can be 5% too small.", "r²SCAN can choose the wrong magnetic order in a metal."], "structure": {"cell": {"a": 4.851}, "sites": [["Eu", "1a", 0, 0, 0], ["Tl", "3c", 0, 0.5, 0.5]], "relaxed_in": "r²SCAN", "starting_structure": "a calculated one from the Materials Project"}, "values": {"mean_charges_e": {"Eu": 1.24, "Tl": -0.41}, "mean_basin_volumes_Å3": {"Eu": 21.6, "Tl": 30.9}}, "ground_state": {"method": "r²SCAN", "program": "our DFT code", "energy_above_hull_meV_per_atom": 0, "magnetic_order": "antiferromagnetic"}, "run_times": {"this_property": ["Our DFT code, r²SCAN single point with Bader charges (8 atoms, 1,024 k-points, spin-polarised): 13 s on 16 vCPUs (AMD EPYC)."]}}